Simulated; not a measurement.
{"formula": "CrNi7", "space_group": "P-6m2", "property": "Bader charges", "method": {"name": "r²SCAN, with Bader's analysis of the density", "program": "our DFT code", "known_error": "In our tests on over 100 crystals, our DFT code's and VASP's mean charges of an element differed by 0.01 e in the median, and by about 0.3 e at most, in perchlorates, where our DFT code's match a calculation with all the electrons."}, "notes": ["Sites are numbered by element in the order of the structure's list, and are given only where an element's atoms differ by 0.05 e or more.", "A Bader charge is not an oxidation state: in a salt it's usually smaller, and in an alloy it also counts how the atoms share the space.", "Our own script averages the atoms' charges, and gives any maximum of the density on a bond between two like atoms of a non-metal or metalloid to those atoms.", "Electrons between the atoms, as in an electride, count as an atom's unless the density has a maximum there.", "The remaining notes are on the crystal's structure and ground state.", "r²SCAN puts the magnetic metals Cr, Fe and Co too low in energy beside many of their compounds, so one that has been made can seem unstable, most of all where that element is among its competing phases.", "r²SCAN can give a metal moments that are too large, or that the real one lacks, and can choose the wrong order."], "caution": "The crystal's structure or ground state is in some doubt; see the notes after the results.", "structure": {"cell": {"a": 4.973, "c": 4.057}, "sites": [["Cr", "1a", 0, 0, 0], ["Ni", "1d", "1/3", "2/3", 0.5], ["Ni", "3j", 0.4987, 0.5013, 0], ["Ni", "3k", 0.8292, 0.1708, 0.5]], "relaxed_in": "r²SCAN", "starting_structure": "a calculated one from the Alexandria database"}, "values": {"mean_charges_e": {"Cr": 0.8, "Ni": -0.11}, "charges_of_unlike_sites_e": {"Ni1": 0.06, "Ni2": -0.15, "Ni3": -0.14}, "mean_basin_volumes_Å3": {"Cr": 9.8, "Ni": 11.0}}, "ground_state": {"method": "r²SCAN", "program": "our DFT code", "energy_above_hull_meV_per_atom": 58, "magnetic_order": "ferromagnetic"}, "notes_on_the_results": {"notes": ["The remaining notes are on the crystal's structure and ground state.", "Another structure of this formula, one from Alexandria in space group Fm-3m, lies 21 meV per atom below the crystal."]}, "run_times": {"this_property": ["Our DFT code, r²SCAN single point with Bader charges (8 atoms, 1,200 k-points, spin-polarised): 4.1 min on 4 vCPUs (Intel Xeon)."]}}